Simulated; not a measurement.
{"formula": "CaSiO3", "space_group": "P2_1/c", "property": "point defect", "of": {"defect": "F on O's site", "site": ["O", "4e", 0.2369, 0.6278, 0.0099]}, "method": {"name": "r²SCAN supercell at one k-point, searched from several starting structures in PBEsol, corrected for its size, and set against HSE06's band edges", "program": "VASP 6.6.1, with our DFT code for the band edges and the permittivity, and pydefect 0.10.1 for the correction", "known_error": "Twenty donors' levels were 0.15 eV from measured ones on average, but the seven deeper than 0.1 eV were 0.4 off and the worst 1.4; formation energies were 0.5 eV off for Schottky and Frenkel pairs, nearly all in halides, and a like calculation of neutral oxygen vacancies was 0.8 eV off."}, "notes": ["The remaining notes are on the crystal's structure and ground state.", "The gap in r²SCAN is typically 20 to 30% too narrow, by our tests."], "caution": "Some of these results are doubtful; see the notes after them.", "structure": {"cell": {"a": 7.075, "b": 7.32, "c": 15.417, "beta": 95.51}, "sites": [["Ca", "4e", 0.0289, 0.1246, 0.2527], ["Ca", "4e", 0.2601, 0.6266, 0.5998], ["Ca", "4e", 0.2632, 0.1218, 0.602], ["Si", "4e", 0.2306, 0.1584, 0.9075], ["Si", "4e", 0.2306, 0.5924, 0.9076], ["Si", "4e", 0.4434, 0.6238, 0.3015], ["O", "4e", 0.0346, 0.6392, 0.8494], ["O", "4e", 0.0358, 0.1124, 0.8479], ["O", "4e", 0.2337, 0.1223, 0.0092], ["O", "4e", 0.2369, 0.6278, 0.0099], ["O", "4e", 0.2725, 0.1242, 0.39], ["O", "4e", 0.2997, 0.6238, 0.2144], ["O", "4e", 0.3299, 0.1253, 0.201], ["O", "4e", 0.4063, 0.6967, 0.8644], ["O", "4e", 0.4076, 0.0556, 0.8642]], "relaxed_in": "r²SCAN", "starting_structure": "a measured one from the Crystallography Open Database"}, "values": {"host_band_gap_eV": 6.71, "stable_charges": [1, -1], "transition_levels": [{"charges": "+1/-1", "above_valence_band_eV": 4.89, "below_conduction_band_eV": 1.82}], "formation_energy_with_fermi_level_at_valence_band_top_eV": {"+1": -2.96, "0": 2.49, "-1": 6.83}, "formation_energy_with_fermi_level_in_mid_gap_eV": 0.4, "growth_for_these_energies": {"favours_the_defect": "most", "chemical_potentials_from_elements_at_0_K_eV": {"F": -4.97, "O": -4.53}, "in_equilibrium_with": ["elemental Si", "solid SiO₂ from the Materials Project", "solid CaF₂ from the Materials Project"]}}, "ground_state": {"method": "r²SCAN", "program": "our DFT code", "energy_above_hull_meV_per_atom": 0, "magnetic_order": "none"}, "notes_on_the_results": {"notes": ["Charges from +1 to −1 were calculated, in a supercell of 120 atoms whose images lie 10.2 Å apart. There, at one mean-value k-point, away from Γ, VASP relaxed 13 defect structures with PBEsol, and then, with r²SCAN, the best at each charge that the defect held. A relaxation stops, often at its first step in the second functional, once it is predicted to gain under 4 meV more in the first or 8 meV in the second, and that gain is counted. One that runs out of steps may have up to 50 meV left. The size correction (after Kumagai and Oba) uses a static permittivity of 6.8 to 7.3 by axis. Of three sites it is on the one that is lowest at a charge of +1, by 0.08 and 0.91 eV in PBEsol. Its other charges were started only there, and on another site its levels may differ. Of the nine sites that O has, only three were calculated.", "Aligned by the mean electrostatic potential, HSE06's valence-band top lies 0.81 eV below r²SCAN's, and its conduction-band bottom 0.30 eV above r²SCAN's, whose gap is 5.60 eV with the supercell's settings. Unless it is said below, a deep level stays put while those edges move, so its depth changes by that edge's shift.", "The level (+1/−1) takes more than one electron at once (negative U), and there the charge 0 lies 0.55 eV higher.", "At a charge of +1, it has 1 Si at 1.67 Å and 1 Ca at 2.37 Å, where O had 1 Si at 1.60 Å and 2 Ca at 2.27 to 2.31 Å (of which 1 Ca is now 2.55 Å away). At a charge of −1, it has 2 Ca at 2.27 to 2.30 Å, 3 O at 2.65 to 2.74 Å and 2 Si at 2.70 to 2.75 Å, where O had 1 Si at 1.60 Å and 2 Ca at 2.27 to 2.31 Å, and lies 1.6 Å off the site.", "F₂ and O₂ are taken as no richer than at 1000 K and 1 bar, and all else is at 0 K. With the Fermi level less than 2.96 eV above the valence-band top its energy is below zero, so it would form until it had pushed the Fermi level back.", "Only the nearest neighbours are listed, so longer bonds may be left out. HSE06 often makes so wide a gap too narrow, by a few tenths of an eV or, in the widest, by over 2 eV, so levels may lie further from one edge or both than is given, and one just inside the true gap may be missed. The edges' error also passes into the formation energies of charged states, and of those with a shallow or localised carrier."]}, "run_times": {"this_property": ["Our DFT code, r²SCAN single point (60 atoms, 18 k-points): 12 s on 16 vCPUs (AMD EPYC).", "Our DFT code, HSE06 single point with band energies (60 atoms, 8 k-points, bands at 1 k-point): 2.9 min on 32 vCPUs (AMD EPYC).", "Our DFT code, r²SCAN single point with band energies (60 atoms, 24 k-points, bands at 4 k-points): 21 s on 16 vCPUs (AMD EPYC).", "Our DFT code, r²SCAN DFPT Γ-point phonons, permittivity and Born charges with their ground state (60 atoms, 18 k-points, further k-points of its own for the field's response): 5.3 min on 16 vCPUs (AMD EPYC).", "pydefect, finite-size charge corrections, 12 runs: 2 to 3 s each on 4 vCPUs, summing to 30 s.", "Its runs, timed or not, include those on the perfect crystal, and any on an element, but not those behind its hull of competing phases."]}}